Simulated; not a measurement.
{"formula": "K3AlF6", "space_group": "I4/m", "property": "effective masses", "method": {"name": "r²SCAN without spin–orbit coupling or phonons, as the bare bands' conductivity masses, averaged over each edge's carriers at 300 K", "program": "The DFT code and BoltzTraP2 26.3.1", "known_error": "We have no test on bands as narrow as its holes', whose masses depend strongly on the functional, and whose real carriers often hop as small polarons, while in our tests the electrons' masses of 12 semiconductors were 8% off HSE06's."}, "notes": ["A carrier's mass is the harmonic mean over directions.", "The distance to the next band is the least at one k-point, among the states within 0.1 eV of the edge.", "A density-of-states mass gives the effective density of states at 300 K, and can lie under the conductivity mass where a band isn't parabolic.", "Values are capped at 50 mₑ. A heavier mass is only rough, and the interpolation's noise can make it far too light.", "The remaining notes are on the crystal's structure and ground state.", "The gap of a halide in r²SCAN is typically 25 to 35% too narrow, by our tests."], "values": {"electron_mass_mₑ": 0.56, "electron_masses_by_direction_mₑ": {"in the ab plane": 0.56, "along c": 0.57}, "electron_density_of_states_mass_mₑ": 0.56, "effective_density_of_conduction_states_at_300_K_per_cm3": 1.1e+19, "conduction_bottom_at": "Γ", "distance_to_the_next_conduction_band_eV": 1.66, "hole_mass_mₑ": "over 50", "hole_masses_by_direction_mₑ": {"in the ab plane": "over 50", "along c": "over 50"}, "hole_density_of_states_mass_mₑ": 35, "effective_density_of_valence_states_at_300_K_per_cm3": 5.1e+21, "valence_top_at": "Γ", "distance_to_the_next_valence_band_eV": 0.0}, "structure": {"cell": {"a": 13.263, "c": 8.573}, "sites": [["K", "2a", 0, 0, 0], ["K", "4d", 0, 0.5, 0.25], ["K", "8h", 0.2373, 0.4108, 0], ["K", "16i", 0.1044, 0.2172, 0.228], ["Al", "2b", 0, 0, 0.5], ["Al", "8h", 0.0925, 0.696, 0], ["F", "4e", 0, 0, 0.2908], ["F", "8h", 0.0364, 0.3529, 0], ["F", "8h", 0.0405, 0.8208, 0], ["F", "8h", 0.1416, 0.571, 0], ["F", "8h", 0.2195, 0.7495, 0], ["F", "8h", 0.3763, 0.5619, 0], ["F", "16i", 0.0938, 0.6976, 0.2125]], "relaxed_in": "r²SCAN", "starting_structure": "a calculated one from the Materials Project"}, "ground_state": {"method": "r²SCAN", "program": "dft", "energy_above_hull_meV_per_atom": 0, "magnetic_order": "none"}, "notes_on_the_results": {"notes": ["Holes, whose edge lies at Γ: 52 mₑ in the ab plane and 1100 along c, with a harmonic mean of 76. Their density-of-states mass, with all bands and valleys, is 34.7 mₑ. Two bands meet at the edge, to within 5 meV."]}, "run_times": {"this_property": ["r²SCAN single point with band energies, 6 runs (50 atoms, 3×3×3 k-mesh): from 11 s (bands at 1 k-point) to 1.9 min (bands at 320 k-points) on 16 vCPUs (AMD EPYC), summing to 5.6 min.", "BoltzTraP2, band interpolation and Boltzmann transport (50 atoms, 18 bands, 186 irreducible k-points): 3 s on 4 vCPUs (AMD EPYC).", "Together these used 90 vCPU-minutes."]}}